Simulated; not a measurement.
{"formula": "Pb2B2O5", "space_group": "P1", "property": "relaxed structure and formation energy", "method": {"name": "r²SCAN", "program": "dft", "known_error": "On oxides and halides in our tests, it missed measured formation enthalpies by 0.07 eV per atom and volumes by 1% on average. Its competing phases and elements may have used any of our builds. Put on one zero, their energies agreed within 0.13 meV per atom in nine of ten, but about one magnetic run in fifty ended in another state."}, "notes": ["A learned potential took the relaxation's first steps, and DFT finished it. No distortion of lower symmetry was looked for, except any that an order of spins or orbitals brings, so the crystal may be unstable against one.", "The values with spin–orbit coupling rest on a further run, with no atom moved. All the others leave it out. In our tests on four compounds of Pb, formation energies lay 0.12 eV per atom below measured enthalpies on average without the coupling, and 0.03 below with it.", "The hull is built from a list of measured and predicted phases of these elements, in the same method. Most of those were relaxed by a learned potential and then loosely by DFT, which in a few left the potential's cell as it was.", "Without spin–orbit coupling, which lowers free atoms of Tl, Pb, Bi and Po, the cohesive energy is too high.", "A label such as Pb1 counts that element's sites, in the structure's order.", "The formation energy is relative to fcc Pb, α-rhombohedral B and O₂ molecules.", "Our list of phases has no other structure of this formula, so none was compared.", "The gap in r²SCAN is typically 20 to 30% too narrow, by our tests.", "With spin–orbit coupling a gap in r²SCAN is usually too narrow, so it needn't be nearer the real one than the gap without."], "values": {"formation_energy_eV_per_atom": -2.056, "energy_above_hull_meV_per_atom": 0, "cohesive_energy_eV_per_atom": 5.64, "band_gap_eV": 3.1, "gap_is_direct": false, "least_direct_gap_eV": 3.25, "density_g_per_cm3": 7.04, "volume_Å3_per_atom": 13.52, "magnetic_order": "none", "formation_energy_with_spin_orbit_eV_per_atom": -1.994, "band_gap_with_spin_orbit_eV": 2.96, "least_direct_gap_with_spin_orbit_eV": 3.1, "dimensions_of_bonding": 3, "is_polar": true, "nearest_neighbours_Å": {"B–O": 1.36, "Pb–O": 2.24}, "neighbours": {"Pb1": "4 O (3 at 2.24 to 2.27 and 1 at 2.62 Å) [PbO₄, all to one side, with angles of 72 to 155°; 2 more O at 3.13 Å]", "Pb2": "6 O (4 at 2.28 to 2.61 and 2 at 3.00 to 3.03 Å) [3 more O at 3.31 to 3.41 Å]", "Pb3": "5 O at 2.29 to 2.76 Å [1 more O at 3.07 Å]", "Pb4": "6 O at 2.30 to 2.86 Å", "Pb5": "4 O (3 at 2.31 to 2.37 and 1 at 2.94 Å) [distorted PbO₃ trigonal pyramid; 2 more O at 3.05 to 3.07 Å]", "Pb6": "5 O (3 at 2.24 to 2.37 and 2 at 2.74 to 2.84 Å) [1 more O at 3.33 Å]", "B1 and B4": "3 O at 1.36 to 1.39 Å", "B2, B3, B5 and B6": "4 O at 1.46 to 1.51 Å", "O1 and O2": "1 B at 1.46 Å and 3 Pb (2 at 2.24 to 2.28 and 1 at 2.94 to 3.00 Å)", "O3, O4, O8 and O10": "2 B at 1.38 to 1.51 Å (121 to 125° apart) and 1 Pb at 2.61 to 2.86 Å", "O5, O6, O7 and O11": "2 B at 1.46 to 1.50 Å (117 to 130° apart) and 1 Pb at 2.29 to 2.47 Å", "O9": "1 B at 1.36 Å and 3 Pb (1 at 2.37, 1 at 2.74 and 1 at 2.76 Å)", "O12 and O15": "1 B at 1.36 to 1.47 Å and 3 Pb at 2.35 to 2.62 Å", "O13": "1 B at 1.46 Å and 2 Pb at 2.25 and 2.30 Å", "O14": "4 Pb at 2.24 to 2.39 Å"}, "shortest_distances_of_other_pairs_Å": {"Pb–B": 2.98, "Pb–Pb": 3.49}, "lowest_mixture_of_other_formulas": [{"formula": "Pb6B10O21", "space_group": "P-1", "share_of_atoms": 0.587, "formation_energy_eV_per_atom": -2.214, "structure_is_from": "the Materials Project"}, {"formula": "Pb8O3(B2O5)(BO3)2", "space_group": "Aea2", "share_of_atoms": 0.413, "formation_energy_eV_per_atom": -1.81, "structure_is_from": "the Materials Project"}], "energy_above_that_mixture_meV_per_atom": -9}, "structure": {"cell": {"a": 6.999, "b": 7.243, "c": 7.843, "alpha": 76.39, "beta": 76.63, "gamma": 73.66}, "sites": [["Pb", "1a", 0, 0, 0], ["Pb", "1a", 0.0168, 0.0841, 0.4871], ["Pb", "1a", 0.1926, 0.5564, 0.328], ["Pb", "1a", 0.566, 0.9541, 0.8559], ["Pb", "1a", 0.6642, 0.4707, 0.6621], ["Pb", "1a", 0.7514, 0.4872, 0.1711], ["B", "1a", 0.0431, 0.6396, 0.7983], ["B", "1a", 0.1895, 0.3099, 0.6991], ["B", "1a", 0.2023, 0.3453, 0.0069], ["B", "1a", 0.4906, 0.8596, 0.3942], ["B", "1a", 0.5234, 0.1634, 0.1583], ["B", "1a", 0.53, 0.1572, 0.4825], ["O", "1a", 0.0334, 0.2586, 0.0983], ["O", "1a", 0.0455, 0.1889, 0.7305], ["O", "1a", 0.0782, 0.5215, 0.6735], ["O", "1a", 0.117, 0.562, 0.9557], ["O", "1a", 0.305, 0.266, 0.8427], ["O", "1a", 0.3255, 0.2877, 0.5236], ["O", "1a", 0.3445, 0.3235, 0.1262], ["O", "1a", 0.4699, 0.9702, 0.2272], ["O", "1a", 0.4866, 0.6675, 0.4335], ["O", "1a", 0.5153, 0.9504, 0.5223], ["O", "1a", 0.614, 0.2102, 0.2933], ["O", "1a", 0.6627, 0.1712, 0.5965], ["O", "1a", 0.6709, 0.1463, 0.9938], ["O", "1a", 0.9023, 0.4318, 0.407], ["O", "1a", 0.9314, 0.8271, 0.7695]], "relaxed_in": "r²SCAN", "before_relaxation": {"source": "a calculated one from the Materials Project", "space_group": "P1", "cell": {"a": 6.996, "b": 7.233, "c": 7.836, "alpha": 76.23, "beta": 76.5, "gamma": 73.86}, "sites": [["Pb", "1a", 0, 0, 0], ["Pb", "1a", 0.0188, 0.0867, 0.4842], ["Pb", "1a", 0.1953, 0.5603, 0.3274], ["Pb", "1a", 0.5657, 0.9526, 0.8558], ["Pb", "1a", 0.6661, 0.4681, 0.6657], ["Pb", "1a", 0.7528, 0.4892, 0.1714], ["B", "1a", 0.0441, 0.6415, 0.7975], ["B", "1a", 0.1907, 0.3115, 0.6982], ["B", "1a", 0.2039, 0.3463, 0.007], ["B", "1a", 0.4907, 0.8586, 0.3948], ["B", "1a", 0.5246, 0.1641, 0.1573], ["B", "1a", 0.5308, 0.1574, 0.4821], ["O", "1a", 0.0346, 0.2587, 0.0997], ["O", "1a", 0.0447, 0.1914, 0.7303], ["O", "1a", 0.0809, 0.5238, 0.6718], ["O", "1a", 0.1184, 0.5634, 0.9551], ["O", "1a", 0.3061, 0.2671, 0.8422], ["O", "1a", 0.3267, 0.2884, 0.5224], ["O", "1a", 0.3464, 0.3248, 0.1258], ["O", "1a", 0.4706, 0.9698, 0.2271], ["O", "1a", 0.4872, 0.6658, 0.4345], ["O", "1a", 0.5143, 0.9503, 0.523], ["O", "1a", 0.6163, 0.2097, 0.2924], ["O", "1a", 0.6638, 0.1711, 0.5961], ["O", "1a", 0.6716, 0.1473, 0.992], ["O", "1a", 0.904, 0.4338, 0.4072], ["O", "1a", 0.9306, 0.8283, 0.7696]]}}, "notes_on_the_results": {"notes": ["Through its 4 to 6 O, each Pb shares a face with 0 to 1 Pb, edges with 1 to 4 Pb and 0 to 2 B, and corners with 1 to 4 Pb (Pb–O–Pb 86 to 125°) and 3 to 5 B. Through its 3 to 4 O, each B shares edges with 0 to 2 Pb, and corners with 3 to 5 Pb and 2 to 3 B (B–O–B 117 to 130°).", "The relaxed crystal is itself among the listed phases, one from the Materials Project, and the Materials Project or the COD lists a sample in its space group.", "No moments survive from a start with parallel spins.", "The band gap is indirect, from the zone-boundary point k = (0.5, 0.5, 0.5) to the zone-boundary point k = (0, 0.5, 0). The least direct gap lies at the zone-boundary point k = (0, 0.5, 0). Here k is in the reciprocal axes of the conventional cell."]}, "run_times": {"relaxation_and_ground_state": ["The learned potential PET-MAD, first guess at the structure, which DFT may not use (27 atoms): 34 s on 4 vCPUs (Intel Xeon).", "r²SCAN single point, 2 runs (27 atoms): 20 s (36 k-points, spin-polarised) and 32 s (120 k-points) on 16 vCPUs (AMD EPYC).", "r²SCAN single point (27 atoms, 3×3×3 k-mesh): 29 s on 4 vCPUs (AMD EPYC).", "r²SCAN relaxation (27 atoms, 36 k-points, 8 steps): 28 s on 16 vCPUs (AMD EPYC).", "r²SCAN single point with band energies, 2 runs (27 atoms, 36 k-points): 24 s (bands at 45 k-points) and 42 s (bands at 132 k-points) on 16 vCPUs (AMD EPYC).", "r²SCAN+SOC single point with band energies, 2 runs (27 atoms, 3×3×3 k-mesh): 36 s (with a search for the band edges over many further k-points) and 38 s (bands at 14 k-points) on 16 vCPUs (AMD EPYC).", "Together these used 63 vCPU-minutes."]}}